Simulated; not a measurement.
{"formula": "TiW7", "space_group": "Im-3m", "property": "surface energy and work function", "of": {"face": "(2 1 1)", "termination": "half a plane of W, with TiW3 at 1.29 Å beneath it as cut"}, "method": {"name": "r²SCAN on a slab", "program": "dft", "known_error": "In our r²SCAN tests, work functions were 0.2 eV too low on average and up to 0.7 (37 faces of 16 crystals), and five elements' mean surface energies within 21% of measurement; compounds' are untested."}, "notes": ["The surface stress is rough: in our test on one face of a metal, it went from 0.8 to 1.9 N/m with the mesh and the thickness.", "The cut leaves half of one plane on each side, and a face that ends in a whole plane can have very different values.", "The cut breaks 49.0 W–W (2.74 to 3.16 Å) and 16.3 Ti–W (2.74 to 3.16 Å) bonds per nm², for the two new faces together.", "The slab is bare and stoichiometric. A learned potential (PET-OMat) chose its cut and starting positions, from which r²SCAN relaxed it. A reconstruction may have been missed, and no other thickness was tried.", "The values leave out spin–orbit coupling."], "values": {"surface_energy_J_per_m2": 3.76, "work_function_eV": 4.41, "tensile_surface_stress_averaged_over_directions_N_per_m": 3.4, "outer_atoms_move_out_from_slab_middle_A": {"W": -0.24}}, "structure": {"cell": {"a": 6.325}, "sites": [["Ti", "2a", 0, 0, 0], ["W", "6b", 0, 0.5, 0.5], ["W", "8c", 0.25, 0.25, 0.25]], "relaxed_in": "r²SCAN", "starting_structure": "an ordered model of a disordered alloy, made by putting other elements into a structure from the Materials Project or the Crystallography Open Database and relaxing it with the learned potential PET-OMat", "slab": {"atoms": 32, "thickness_A": 10.3, "surface_cell": {"a": 5.48, "b": 8.95, "gamma": 90.0}}}, "ground_state": {"method": "r²SCAN", "program": "dft", "energy_above_hull_meV_per_atom": 7, "magnetic_order": "none"}, "notes_on_the_results": {"notes": ["Another cut of this face gives 3.65 J/m², as the mean of its two sides.", "The remaining notes are on the crystal's structure and ground state.", "The crystal lies 7 meV per atom above another structure of this formula, one from OQMD in space group P4/mmm."]}, "run_times": {"this_property": ["The learned potential PET-OMat, first guess at the structure, which DFT may not use (8 atoms): 7 s on 4 vCPUs (Intel Xeon).", "The learned potential PET-OMat, screening and relaxations of candidate slabs, 3 runs (at most 112 atoms): from 19 s (1 face) to 57 s (7 faces) on 16 vCPUs, summing to 96 s.", "r²SCAN relaxation in a fixed cell, 5 runs (cell with vacuum): from 27 s (24 atoms, 49 k-points, 4 steps) to 80 s (32 atoms, 36 k-points, 6 steps) on 16 vCPUs (AMD EPYC), summing to 4.5 min.", "r²SCAN single point, 6 runs: from 25 s (32 atoms, 81 k-points, cell with vacuum) to 74 s (32 atoms, 70 k-points, cell with vacuum) on 16 vCPUs, summing to 5.9 min.", "r²SCAN single point, 2 runs (8 atoms): 47 s (1,500 k-points) and 61 s (1,701 k-points) on 4 vCPUs (AMD EPYC).", "Together these used 3.3 vCPU-hours.", "These runs were for 5 cuts of its faces together."]}}